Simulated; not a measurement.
{"formula": "ZnInAlTe4", "space_group": "I-4", "property": "dielectric response", "method": {"name": "r²SCAN perturbation theory for the field, and r²SCAN+rVV10 finite displacements for the vibrations, at 0 K", "program": "dft", "known_error": "In our tests against measurements, in r²SCAN, electronic permittivities of main-group and closed-shell compounds were typically 4% too high (65 crystals), and static ones under 20 were 4% off (85, mostly measured at room temperature)."}, "notes": ["In our tests on crystals that have gaps under 1.5 eV and no Pb or Bi, the electronic permittivity was up to 40% off.", "The indices and the reflectance, at normal incidence, hold well below the gap and above the vibrations, and the polarisability is by Clausius and Mossotti's relation. A single permittivity is a mean over directions, and the single index and the reflectance follow from the mean electronic permittivity. The principal indices are listed lowest first, and the birefringence is their spread.", "Tensors have x along a and y in the plane of a and b, and a Born tensor is that of the atom at its site's listed position, with a row for each direction of the field.", "The listed frequencies are harmonic, at Γ and transverse, with each degenerate set given once. Stability away from Γ wasn't calculated.", "The static permittivity is for a cell that keeps its shape, so it leaves out any part from a piezoelectric strain.", "The values leave out spin–orbit coupling.", "The remaining notes are on the crystal's structure and ground state.", "The gap in r²SCAN+rVV10 is typically 20 to 30% too narrow, by our tests.", "With spin–orbit coupling a gap in r²SCAN+rVV10 is usually too narrow, so it needn't be nearer the real one than the gap without."], "structure": {"cell": {"a": 6.145, "c": 11.891}, "sites": [["Zn", "2a", 0, 0, 0], ["In", "2b", 0, 0, 0.5], ["Al", "2c", 0, 0.5, 0.25], ["Te", "8g", 0.2279, 0.2502, 0.8618]], "relaxed_in": "r²SCAN+rVV10", "starting_structure": "a calculated one, made by putting other elements into a structure from the Materials Project or the Crystallography Open Database and relaxing it with the learned potential PET-OMat"}, "values": {"static_permittivity": 10.7, "electronic_permittivity": 8.03, "ionic_permittivity": 2.66, "refractive_index": 2.83, "principal_refractive_indices": [2.832, 2.832, 2.834], "birefringence": 0.002, "reflectance_below_the_gap": 0.229, "electronic_polarisability_Å3_per_formula_unit": 37.6, "static_permittivity_tensor": [[10.7, 0, 0], [0, 10.7, 0], [0, 0, 10.7]], "electronic_permittivity_tensor": [[8.02, 0, 0], [0, 8.02, 0], [0, 0, 8.03]], "born_charges_e": [{"site": "Zn", "mean": 2.09, "tensor": [[2.14, 0.29, 0], [-0.29, 2.14, 0], [0, 0, 2.01]]}, {"site": "In", "mean": 2.74, "tensor": [[2.78, -0.39, 0], [0.39, 2.78, 0], [0, 0, 2.65]]}, {"site": "Al", "mean": 2.39, "tensor": [[2.22, 0.25, 0], [-0.25, 2.22, 0], [0, 0, 2.73]]}, {"site": "Te", "mean": -1.8, "tensor": [[-1.71, -0.46, 0.41], [-0.39, -1.86, -0.4], [0.53, -0.46, -1.85]]}], "infrared_active_frequencies_cm-1": [57, 66, 75, 97, 161, 167, 177, 185, 274, 316], "permittivity_that_each_adds": [0.32, 0.05, 0.06, 0.03, 0.1, 0.95, 0.38, 0.18, 0.26, 0.33], "other_optical_frequencies_cm-1": [103, 130, 143], "highest_polar_longitudinal_frequency_cm-1": 327}, "ground_state": {"method": "r²SCAN+rVV10", "program": "dft", "energy_above_hull_meV_per_atom": 0, "magnetic_order": "none"}, "notes_on_the_results": {"notes": ["Of the 2.66 that the ions add to the mean permittivity, 0.95 comes from the vibration at 167 cm⁻¹ (kinetic energy 48% Te, 40% In and 12% Zn), 0.38 from that at 177 cm⁻¹ (50% In and 44% Te) and 0.33 from that at 316 cm⁻¹ (89% Al and 11% Te). The lowest vibration that adds 0.1 or more is at 57 cm⁻¹ (73% Te and 18% In), and adds 0.32. The polar vibrations' mean frequency, weighted by what each adds and taken over inverse squares, is 120 cm⁻¹.", "The lowest optical vibration's kinetic energy is 73% Te and 18% In, and the highest one's 89% Al and 11% Te."]}, "run_times": {"this_property": ["r²SCAN+rVV10 finite-difference Γ-point phonons with their ground state (7 atoms, 75 k-points): 45 s on 16 vCPUs (AMD EPYC).", "r²SCAN DFPT permittivity and Born charges with their ground state (7 atoms, 75 k-points, 7×7×7 k-mesh for the density and further k-points of its own for the field's response): 45 s on 16 vCPUs (AMD EPYC).", "Together these used 24 vCPU-minutes."]}}